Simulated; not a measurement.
{"formula": "Ag2PbO2", "space_group": "C2/c", "property": "elastic stiffness", "method": {"name": "r²SCAN, from the stresses under strains of about 1% with the atoms relaxed, at 0 K", "program": "dft", "known_error": "In our tests of r²SCAN on semiconductors and insulators without moments, the bulk modulus was typically 6% from the measured one (167 crystals), and the shear modulus 4%, mostly too high (57)."}, "notes": ["The constants are the independent ones, in Voigt's notation, with x along a and y in the plane of a and b.", "The first three moduli are a polycrystal's, as Hill's means of Reuss's and Voigt's bounds, and they give the sound speeds and the Debye temperature. The hydrostatic bulk modulus is a single crystal's, in the limit of zero pressure. The minimum conductivity is Cahill's estimate of what vibrations alone would carry in the same solid fully disordered, at high temperature, and isn't the crystal's.", "An elastically stable crystal can still have unstable vibrations.", "The values leave out spin–orbit coupling.", "The remaining notes are on the crystal's structure and ground state.", "r²SCAN puts Cu's and Ag's filled d levels too high, so such a compound's gap is typically 0.8 to 1.5 eV too narrow, and can close."], "caution": "The crystal's structure or ground state is in some doubt; see the notes after the results.", "values": {"bulk_modulus_GPa": 48.5, "shear_modulus_GPa": 16.1, "young_modulus_GPa": 43.4, "poisson_ratio": 0.35, "elastically_stable": true, "elastic_constants_GPa": {"C11": 89.9, "C12": 40.3, "C13": 61.0, "C22": 51.4, "C23": 36.4, "C33": 83.9, "C44": 11.1, "C55": 30.8, "C66": 16.7, "C15": 11.8, "C25": 13.5, "C35": 15.7, "C46": -2.2}, "density_g_per_cm3": 8.55, "hydrostatic_bulk_modulus_GPa": 41.4, "bulk_modulus_bounds_GPa": [41.4, 55.6], "shear_modulus_bounds_GPa": [14.5, 17.6], "universal_anisotropy_index": 1.4, "bulk_over_shear_modulus": 3.02, "young_moduli_along_x_y_z_GPa": [40.0, 29.9, 39.0], "linear_compressibilities_along_x_y_z_per_TPa": [0.71, 17.7, 5.78], "longitudinal_sound_speed_km_per_s": 2.86, "transverse_sound_speed_km_per_s": 1.37, "mean_sound_speed_km_per_s": 1.54, "debye_temperature_K": 176, "minimum_lattice_thermal_conductivity_W_per_m_K": 0.46}, "structure": {"cell": {"a": 9.174, "b": 8.901, "c": 6.084, "beta": 134.66}, "sites": [["Ag", "4a", 0, 0, 0], ["Ag", "4c", 0.25, 0.25, 0], ["Pb", "4e", 0, 0.3811, 0.25], ["O", "8f", 0.1915, 0.4451, 0.1209]], "relaxed_in": "r²SCAN", "starting_structure": "a measured one from the Crystallography Open Database"}, "ground_state": {"method": "r²SCAN", "program": "dft", "energy_above_hull_meV_per_atom": 0, "magnetic_order": "none"}, "notes_on_the_results": {"notes": ["The remaining notes are on the crystal's structure and ground state.", "Its cell's a ends 6% longer than in the measured structure from which it began, which is beyond the usual error."]}, "run_times": {"this_property": ["r²SCAN relaxation in a fixed cell for the elastic constants, 9 runs (10 atoms, 5×5×5 k-mesh): from 7 s (2 steps) to 21 s (4 steps) on 16 vCPUs (AMD EPYC), summing to 1.9 min."]}}